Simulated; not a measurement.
{"formula": "Zn2MnV3O8", "space_group": "C2/m", "property": "band gap", "method": {"name": "HSE06, without phonons or spin–orbit coupling", "program": "dft", "known_error": "In our tests on 44 magnetic insulators of 3d metals, HSE06 missed the measured gap, mostly an edge of absorption, by 0.7 eV on average, and was usually too wide."}, "notes": ["The least direct gap is taken within one spin.", "HSE06's band edges were sought on its k-mesh, at points where the ground state's bands lie at or near their edges, and where its own levels pointed to a narrower gap. So a place that symmetry doesn't fix is usually taken from those bands, and is only rough.", "HSE06 can hold up moments and open a false gap in a compound that is really a metal, as many with one d electron or a mixed valence are.", "Coordinates of k are in the reciprocal axes of the conventional cell.", "The remaining notes are on the crystal's structure and ground state.", "r²SCAN+U can choose the wrong magnetic order, or give one to a crystal that really has none."], "structure": {"cell": {"a": 10.347, "b": 5.896, "c": 5.89, "beta": 123.73}, "sites": [["Zn", "4i", 0.3786, 0, 0.123], ["Mn", "2a", 0, 0, 0], ["V", "2c", 0, 0, 0.5], ["V", "4f", 0.25, 0.25, 0.5], ["O", "4i", 0.2329, 0, 0.7216], ["O", "4i", 0.2565, 0, 0.284], ["O", "8j", 0.013, 0.2276, 0.253]], "relaxed_in": "r²SCAN+U (U = 1.7 eV on Mn and 1 eV on V)", "starting_structure": "a guess, made by putting other elements into another crystal's structure, and relaxing or resizing it with learned potentials"}, "values": {"band_gap_eV": 1.98, "gap_type": "indirect, but nearly direct", "valence_top_at": "zone-boundary point k = (0.5, 0.5, −0.5)", "conduction_bottom_at": "near k = (0, 0.47, 0.5)", "least_direct_gap_eV": 2.0, "least_direct_gap_at": "near k = (0.97, 0.48, −0.5)", "sizes_of_the_largest_moments_within_atomic_spheres_μB": {"Mn": 3.39, "V": 1.51}}, "ground_state": {"method": "r²SCAN+U", "program": "dft", "energy_above_hull_meV_per_atom": 11, "band_gap_eV": 0.58, "magnetic_order": "ferrimagnetic"}, "notes_on_the_results": {"notes": ["Both edges belong to the majority spin."]}, "run_times": {"this_property": ["HSE06 single point with band energies (14 atoms, 48 k-points, bands at 5 k-points, spin-polarised): 55 s on 16 vCPUs (AMD EPYC)."]}}